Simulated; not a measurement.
{"series": "Ions by the loss of OEt from Al(OEt)X2, in the gas", "what_changes": "the ligand X", "about": "These values are gathered from the members' own records, and the series may have further members that aren't given here. A pair of members is compared in the methods that have both. The methods disagree on it if two put it in opposite orders, each by more than any stated margin, and it's otherwise too close to tell if one is within that margin. Signs are counted likewise. A percentage is null where the mean size is within the margin. Agreement between methods doesn't show that they're right.", "quantities": [{"quantity": "the threshold at 0 K of dissociative attachment, with the electron on what is lost, in eV", "methods_and_checks": ["A threshold is the least energy that an electron has to bring for the parts at rest, with no barrier or resonance calculated, and a negative one means that the step gives out energy. Single points in PySCF, in a triple-zeta basis with diffuse functions (quadruple zeta for CCSD(T)), on ωB97X-D3(BJ) structures, with a shared spin–orbit shift and, unless the value is vertical, zero-point energy. A member may never have been made. Each ion has the lowest form that any start reached. Other isomers weren't searched for, and may lie lower. Thresholds of attachment aren't checked against measurements."], "members": [{"member": "e⁻ + AlH2(OEt) → AlH2 + OEt⁻ (X = H)", "ωB97M-V": 3.4, "PBE0-D3(BJ)": 3.16, "r²SCAN-D4": 3.13, "B2GP-PLYP-D3(BJ)": 3.35, "CCSD(T)": 3.36}, {"member": "e⁻ + AlMe2(OEt) → AlMe2 + OEt⁻ (X = Me)", "ωB97M-V": 3.47, "PBE0-D3(BJ)": 3.22, "r²SCAN-D4": 3.19, "B2GP-PLYP-D3(BJ)": 3.39, "CCSD(T)": 3.43}, {"member": "e⁻ + AlCl2(OEt) → AlCl2 + OEt⁻ (X = Cl)", "ωB97M-V": 3.29, "PBE0-D3(BJ)": 3.06, "r²SCAN-D4": 3.03, "B2GP-PLYP-D3(BJ)": 3.25, "CCSD(T)": 3.28}], "agreement": {"margin": 0.05, "all methods": {"on_each_member's_sign": {"agree": 3, "disagree": 0}, "on_each_pair's_order": {"agree": 2, "disagree": 0, "too_close_to_tell": 1}}, "PBE0-D3(BJ) against ωB97M-V": {"on_each_member's_sign": {"agree": 3, "disagree": 0}, "on_each_pair's_order": {"agree": 3, "disagree": 0}, "mean_difference": -0.24, "mean_absolute_difference_as_percent_of_the_mean_size": 7.1, "mean_absolute_difference_in_changes_between_members_as_percent_of_their_mean_size": 11.1}, "r²SCAN-D4 against ωB97M-V": {"on_each_member's_sign": {"agree": 3, "disagree": 0}, "on_each_pair's_order": {"agree": 3, "disagree": 0}, "mean_difference": -0.27, "mean_absolute_difference_as_percent_of_the_mean_size": 8.0, "mean_absolute_difference_in_changes_between_members_as_percent_of_their_mean_size": 11.1}, "B2GP-PLYP-D3(BJ) against ωB97M-V": {"on_each_member's_sign": {"agree": 3, "disagree": 0}, "on_each_pair's_order": {"agree": 2, "disagree": 0, "too_close_to_tell": 1}, "mean_difference": -0.0567, "mean_absolute_difference_as_percent_of_the_mean_size": 1.7, "mean_absolute_difference_in_changes_between_members_as_percent_of_their_mean_size": 22.2}, "CCSD(T) against ωB97M-V": {"on_each_member's_sign": {"agree": 3, "disagree": 0}, "on_each_pair's_order": {"agree": 3, "disagree": 0}, "mean_difference": -0.03, "mean_absolute_difference_as_percent_of_the_mean_size": 0.9, "mean_absolute_difference_in_changes_between_members_as_percent_of_their_mean_size": 16.7}}}, {"quantity": "the threshold at 0 K of dissociative ionisation, in eV", "methods_and_checks": ["A threshold is the least energy that an electron has to bring for the parts at rest, with no barrier or resonance calculated, and a negative one means that the step gives out energy. Single points in PySCF, in a triple-zeta basis with diffuse functions (quadruple zeta for CCSD(T)), on ωB97X-D3(BJ) structures, with a shared spin–orbit shift and, unless the value is vertical, zero-point energy. A member may never have been made. Each ion has the lowest form that any start reached. Other isomers weren't searched for, and may lie lower. The check that follows covers only the members that are marked as within it. On 16 measured thresholds of dissociative ionisation (of halomethanes, three hydrides and three carbonyls), ωB97M-V is off by a mean of 0.25 eV (2.1%), which passes the limit of 3% that was set beforehand, as do its trends."], "members": [{"member": "e⁻ + AlH2(OEt) → AlH2⁺ + OEt + 2 e⁻ (X = H)", "note": "OEt keeps 1 imaginary mode, of up to 64i cm⁻¹, which pushing the atoms that way didn't remove.", "ωB97M-V": 11.91, "PBE0-D3(BJ)": 11.84, "r²SCAN-D4": 11.91, "B2GP-PLYP-D3(BJ)": 12.02, "CCSD(T)": 12.11}, {"member": "e⁻ + AlMe2(OEt) → AlMe2⁺ + OEt + 2 e⁻ (X = Me)", "note": "OEt keeps 1 imaginary mode, of up to 64i cm⁻¹, which pushing the atoms that way didn't remove.", "ωB97M-V": 11.01, "PBE0-D3(BJ)": 10.88, "r²SCAN-D4": 10.95, "B2GP-PLYP-D3(BJ)": 11.1, "CCSD(T)": 11.25}, {"member": "e⁻ + AlCl2(OEt) → AlCl2⁺ + OEt + 2 e⁻ (X = Cl)", "note": "OEt keeps 1 imaginary mode, of up to 64i cm⁻¹, which pushing the atoms that way didn't remove.", "ωB97M-V": 12.57, "PBE0-D3(BJ)": 12.46, "r²SCAN-D4": 12.48, "B2GP-PLYP-D3(BJ)": 12.67, "CCSD(T)": 12.75}], "agreement": {"margin": 0.05, "all methods": {"on_each_member's_sign": {"agree": 3, "disagree": 0}, "on_each_pair's_order": {"agree": 3, "disagree": 0}}, "PBE0-D3(BJ) against ωB97M-V": {"on_each_member's_sign": {"agree": 3, "disagree": 0}, "on_each_pair's_order": {"agree": 3, "disagree": 0}, "mean_difference": -0.103, "mean_absolute_difference_as_percent_of_the_mean_size": 0.9, "mean_absolute_difference_in_changes_between_members_as_percent_of_their_mean_size": 3.8}, "r²SCAN-D4 against ωB97M-V": {"on_each_member's_sign": {"agree": 3, "disagree": 0}, "on_each_pair's_order": {"agree": 3, "disagree": 0}, "mean_difference": -0.05, "mean_absolute_difference_as_percent_of_the_mean_size": 0.4, "mean_absolute_difference_in_changes_between_members_as_percent_of_their_mean_size": 5.8}, "B2GP-PLYP-D3(BJ) against ωB97M-V": {"on_each_member's_sign": {"agree": 3, "disagree": 0}, "on_each_pair's_order": {"agree": 3, "disagree": 0}, "mean_difference": 0.1, "mean_absolute_difference_as_percent_of_the_mean_size": 0.8, "mean_absolute_difference_in_changes_between_members_as_percent_of_their_mean_size": 1.3}, "CCSD(T) against ωB97M-V": {"on_each_member's_sign": {"agree": 3, "disagree": 0}, "on_each_pair's_order": {"agree": 3, "disagree": 0}, "mean_difference": 0.207, "mean_absolute_difference_as_percent_of_the_mean_size": 1.7, "mean_absolute_difference_in_changes_between_members_as_percent_of_their_mean_size": 3.8}}}, {"quantity": "the threshold at 0 K of dissociative attachment, with the electron on what remains, in eV", "methods_and_checks": ["A threshold is the least energy that an electron has to bring for the parts at rest, with no barrier or resonance calculated, and a negative one means that the step gives out energy. Single points in PySCF, in a triple-zeta basis with diffuse functions (quadruple zeta for CCSD(T)), on ωB97X-D3(BJ) structures, with a shared spin–orbit shift and, unless the value is vertical, zero-point energy. A member may never have been made. Each ion has the lowest form that any start reached. Other isomers weren't searched for, and may lie lower. Thresholds of attachment aren't checked against measurements."], "members": [{"member": "e⁻ + AlH2(OEt) → AlH2⁻ + OEt (X = H)", "note": "OEt keeps 1 imaginary mode, of up to 64i cm⁻¹, which pushing the atoms that way didn't remove.", "ωB97M-V": 3.83, "PBE0-D3(BJ)": 3.63, "r²SCAN-D4": 3.7, "B2GP-PLYP-D3(BJ)": 4.03, "CCSD(T)": 3.9}, {"member": "e⁻ + AlMe2(OEt) → AlMe2⁻ + OEt (X = Me)", "note": "OEt keeps 1 imaginary mode, of up to 64i cm⁻¹, which pushing the atoms that way didn't remove.", "ωB97M-V": 4.09, "PBE0-D3(BJ)": 3.91, "r²SCAN-D4": 3.97, "B2GP-PLYP-D3(BJ)": 4.2, "CCSD(T)": 4.1}, {"member": "e⁻ + AlCl2(OEt) → AlCl2⁻ + OEt (X = Cl)", "note": "OEt keeps 1 imaginary mode, of up to 64i cm⁻¹, which pushing the atoms that way didn't remove.", "ωB97M-V": 2.41, "PBE0-D3(BJ)": 2.29, "r²SCAN-D4": 2.43, "B2GP-PLYP-D3(BJ)": 2.61, "CCSD(T)": 2.58}], "agreement": {"margin": 0.05, "all methods": {"on_each_member's_sign": {"agree": 3, "disagree": 0}, "on_each_pair's_order": {"agree": 3, "disagree": 0}}, "PBE0-D3(BJ) against ωB97M-V": {"on_each_member's_sign": {"agree": 3, "disagree": 0}, "on_each_pair's_order": {"agree": 3, "disagree": 0}, "mean_difference": -0.167, "mean_absolute_difference_as_percent_of_the_mean_size": 4.8, "mean_absolute_difference_in_changes_between_members_as_percent_of_their_mean_size": 4.8}, "r²SCAN-D4 against ωB97M-V": {"on_each_member's_sign": {"agree": 3, "disagree": 0}, "on_each_pair's_order": {"agree": 3, "disagree": 0}, "mean_difference": -0.0767, "mean_absolute_difference_as_percent_of_the_mean_size": 2.6, "mean_absolute_difference_in_changes_between_members_as_percent_of_their_mean_size": 8.9}, "B2GP-PLYP-D3(BJ) against ωB97M-V": {"on_each_member's_sign": {"agree": 3, "disagree": 0}, "on_each_pair's_order": {"agree": 3, "disagree": 0}, "mean_difference": 0.17, "mean_absolute_difference_as_percent_of_the_mean_size": 4.9, "mean_absolute_difference_in_changes_between_members_as_percent_of_their_mean_size": 5.4}, "CCSD(T) against ωB97M-V": {"on_each_member's_sign": {"agree": 3, "disagree": 0}, "on_each_pair's_order": {"agree": 3, "disagree": 0}, "mean_difference": 0.0833, "mean_absolute_difference_as_percent_of_the_mean_size": 2.4, "mean_absolute_difference_in_changes_between_members_as_percent_of_their_mean_size": 9.5}}}]}